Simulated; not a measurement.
{"formula": "CsSbS2", "space_group": "P2_1/c", "property": "an insulator's quasiparticle gap, as photoemission measures it", "method": {"name": "a repeat of G₀W₀, starting from the crystal as relaxed in r²SCAN+rVV10", "program": "VASP 6.6.1", "settings": {"start": "r²SCAN"}, "as_run": ["G₀W₀ was repeated only on a coarser k-mesh and with the smaller bases, with no estimate of the repeat's own error. The corrections for finer meshes and for the largest basis are our DFT code's in both results, and are unchecked."], "by_quantity": ["band gap, least direct gap: G₀W₀ from r²SCAN"], "the_first_calculation_in_general": "One step of many-body perturbation theory corrects a starting functional's band edges for screened exchange and correlation. Excitons, phonons and spin–orbit coupling, which usually lower absorption edges, are left out. Started from r²SCAN it averaged 0.1 eV above 24 simple solids' measured gaps, and started from HSE06 0.3, scattering by 0.2. From r²SCAN, shallow filled d levels left gaps too narrow, by 1.4 eV in CuCl and 0.5 in ZnO, probably partly because our basis is incomplete. Our DFT code calculates the quasiparticle levels. Our own scripts extrapolate them in plane waves and k-points, interpolate the corrections onto the crystal's denser bands, and for heavy atoms may estimate spin–orbit coupling from its effect in r²SCAN."}, "caution": "Some of these results are doubtful; see the notes after them.", "structure": {"cell": {"a": 7.539, "b": 9.802, "c": 7.121, "beta": 102.32}, "sites": [["Cs", "4e", 0.1564, 0.0688, 0.2896], ["Sb", "4e", 0.4059, 0.6675, 0.3617], ["S", "4e", 0.1849, 0.7452, 0.547], ["S", "4e", 0.3174, 0.0655, 0.8019]], "relaxed_in": "r²SCAN+rVV10", "starting_structure": "a measured one from the Crystallography Open Database"}, "values": {"band_gap_by_G₀W₀_from_r²SCAN_in_eV": 3.15, "least_direct_gap_by_G₀W₀_from_r²SCAN_in_eV": 3.31, "excess_of_the_least_direct_gap_over_the_band_gap_by_G₀W₀_from_r²SCAN_in_eV": 0.16}, "notes_on_the_results": {"notes": ["VASP repeated G₀W₀ from r²SCAN on the ground state's structure, with its own PAW files, on 2 k-points. A band edge lies off that mesh, so the two codes are taken to differ there as they do on it. VASP also repeated the runs that extrapolate the basis, up to a cutoff of 165 eV in the screening, on a coarse mesh. The corrections for finer meshes and higher cutoffs are our DFT code's.", "Band gap by G₀W₀: 3.15 eV with VASP's runs in place of those of our DFT code, against 3.13 from our DFT code alone. The least direct gap is 3.31 eV, against 3.29.", "G₀W₀ was repeated only on a coarser k-mesh and with the smaller bases, with no estimate of the repeat's own error. The corrections for finer meshes and for the largest basis are our DFT code's in both results, and are unchecked."]}, "run_times": {"this_calculation": ["VASP, G₀W₀@r²SCAN quasiparticle energies with their ground state, 2 runs (16 atoms, 2 k-points): 17 min (1,248 bands, 100 eV screening cutoff) and 20 min (1,344 bands, 105 eV screening cutoff) on 16 vCPUs (AMD EPYC).", "VASP, G₀W₀@r²SCAN quasiparticle energies with their ground state (16 atoms, 2 k-points, 2,580 bands, 165 eV screening cutoff): 23 min on 60 vCPUs (Intel Xeon).", "Together these used 33 vCPU-hours."]}}